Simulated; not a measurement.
{"formula": "DyPd2Ge2", "space_group": "I4/mmm", "property": "phonon-limited electrical resistivity", "method": {"name": "Harmonic phonons and their coupling to the electrons by linear response in r²SCAN, without spin–orbit coupling, and then the Boltzmann equation, whose result our own script scales to the converged plasma energy", "program": "our DFT code", "known_error": "In our tests it gave 0.35 to 1.6 times the measured resistivities of 37 compounds, and typically 0.85 times, but no crystal in those tests has 4f moments."}, "notes": ["The mesh of phonons stands for a supercell 12 Å wide. The electrons' smearing of 0.4 eV, with which the phonons were calculated, can hide a weak charge-density wave. For the sums over the Fermi surface, the phonons and their coupling were interpolated onto a much denser mesh.", "The resistivity that is given without an axis is the inverse of the conductivity's mean over directions, the mean free path is a mean too, and the plasma energy a root mean square.", "Spin fluctuations are left out, and if they are strong here they would add to the resistivity. The 4f moments of Dy, which would scatter the carriers too, are left out.", "In our tests on 20 superconductors, λ in r²SCAN was typically 1.5 times the value inferred from experiment.", "The remaining notes are on the crystal's structure and ground state.", "Dy is calculated as trivalent, with its 4f electrons held in the core, so their moment and levels are left out. Its PAW file is pslibrary's, regenerated with an added f projector that was set by agreement with VASP."], "caution": "Some of these results are doubtful; see the notes after them.", "structure": {"cell": {"a": 4.223, "c": 10.142}, "sites": [["Dy", "2a", 0, 0, 0], ["Pd", "4d", 0, 0.5, 0.25], ["Ge", "4e", 0, 0, 0.3811]], "relaxed_in": "r²SCAN", "starting_structure": "a calculated one from the Materials Project"}, "values": {"resistivity_300K_microohm_cm": 21, "resistivity_by_axis_300K_microohm_cm": {"a": 32, "c": 12}, "resistivity_rise_300K_percent_per_K": 0.35, "resistivity_77K_microohm_cm": 4.2, "resistivity_of_8nm_wire_along_best_of_three_axes_300K_microohm_cm": 19, "current_weighted_mean_free_path_300K_nm": 6.1, "drude_lifetime_300K_fs": 7.6, "electronic_thermal_conductivity_by_wiedemann_franz_300K_W_per_m_K": 35, "plasma_energy_eV": 5.5, "plasma_energy_by_axis_eV": {"a": 4.7, "c": 7.0}, "root_mean_square_fermi_speed_1e6_m_per_s": 0.69, "states_of_both_spins_at_fermi_level_per_eV_per_atom": 0.44, "electron_phonon_coupling_lambda": 0.53, "transport_electron_phonon_coupling": 0.56, "phonon_energy_below_which_half_of_the_transport_coupling_lies_meV": 9.5, "phonon_energy_below_which_half_of_the_resistivity_at_77K_lies_meV": 9.0}, "ground_state": {"method": "r²SCAN", "program": "our DFT code", "energy_above_hull_meV_per_atom": 0, "magnetic_order_without_4f_moments": "none"}, "notes_on_the_results": {"notes": ["In μΩ cm, the resistivity is 1207 times the transport coupling, λ_tr, over the square of the plasma energy in eV, times 0.98 for how fully 300 K excites the phonons, and times 0.97 for the rest: the current favours the states that scatter least, and the bands change within kT of the Fermi level. The rise with temperature and the value at 77 K are by Ziman's formula, which at 77 K lay 10 to 80% above the full Boltzmann equation in our tests.", "The wire is a square one along c, the best of three directions at right angles, whose walls scatter every electron diffusely. Wires in other directions may differ: in our two tests on cubic metals, they gave up to 7% more in NiAl, and about twice as much in ReO₃.", "The mean free path isn't scaled to the converged plasma energy, and its convergence with the mesh for the Fermi surface wasn't checked. With an eighth of the points on the mesh for the Fermi surface, the resistivity comes out within 1%, and the wire's differs by under 1%. The full mesh's density of states is within 3% of the converged one. The phonons' own mesh wasn't refined. At q = (0.5, 0, 0.5) in the reciprocal axes of the cell that is given, where a distortion would double the primitive cell, the phonons are merely interpolated, so an instability there could be missed.", "The remaining notes are on the crystal's structure and ground state.", "Learned potentials relaxed some other structures of this formula and put them higher, and DFT didn't calculate them, so one may still be lower."]}, "run_times": {"this_property": ["Our DFT code, r²SCAN single point, 2 runs (5 atoms): 5 s (128 k-points) and 9 s (972 k-points) on 4 vCPUs (AMD EPYC).", "Our DFT code, r²SCAN relaxation (5 atoms, 400 k-points, 2 steps): 7 s on 4 vCPUs (AMD EPYC).", "Our DFT code, r²SCAN DFPT electron–phonon coupling with its ground state, Boltzmann resistivity and Eliashberg equations (5 atoms, 432 k-points, 16-point q-mesh, 8,192-point fine k- and q-mesh): 34 min on 16 vCPUs (AMD EPYC).", "Together these used 9.1 vCPU-hours."]}}